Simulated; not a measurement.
{"formula": "CH4N2S", "space_group": "Pmc2_1", "property": "electric field gradients and quadrupole couplings", "method": {"name": "r²SCAN+rVV10", "program": "dft", "known_error": "In our tests on 74 crystals, 83 quadrupole couplings of various elements lay typically 10% from the measured ones, and within 25% four times in five, though small ones can be far off."}, "notes": ["The gradients are for atoms at rest. Vzz is the tensor's principal value of largest size. A coupling is the size of eQVzz/h, for the isotope's tabulated quadrupole moment Q (Stone, IAEA, INDC(NDS)-0833, 2021). A site's number counts its element's sites in the structure's order.", "Our tests had no ²H, and no ¹⁴N in a molecule. Where water or a CH₃, NH₃ or NH₄ group turns, a measured coupling is an average, and can be far smaller.", "The remaining notes are on the crystal's structure and ground state.", "In a crystal of molecules, the gap in r²SCAN+rVV10 was typically 35 to 45% narrower than by G₀W₀ in our tests."], "structure": {"cell": {"a": 8.443, "b": 5.493, "c": 7.223}, "sites": [["C", "2a", 0, 0.023, 0], ["C", "2b", 0.5, 0.3729, 0.1687], ["H", "4c", 0.1335, 0.279, 0.4518], ["H", "4c", 0.2412, -0.0138, 0.998], ["H", "4c", 0.2595, 0.4108, 0.173], ["H", "4c", 0.3667, 0.3669, 0.7961], ["N", "4c", 0.1351, 0.099, 0.482], ["N", "4c", 0.3644, 0.4752, 0.2223], ["S", "2a", 0, 0.3285, 0.0478], ["S", "2b", 0.5, 0.1163, 0.0338]], "relaxed_in": "r²SCAN+rVV10", "starting_structure": "a calculated one from the Materials Project"}, "values": {"sites": {"C1": {"Vzz_1e21_V_per_m2": 3.09, "asymmetry": 0.25}, "C2": {"Vzz_1e21_V_per_m2": 3.17, "asymmetry": 0.28}, "H1": {"Vzz_1e21_V_per_m2": 3.52, "asymmetry": 0.18, "isotope": "2H", "quadrupole_coupling_size_MHz": 0.243, "highest_NQR_line_MHz": 0.194}, "H2": {"Vzz_1e21_V_per_m2": 3.2, "asymmetry": 0.19, "isotope": "2H", "quadrupole_coupling_size_MHz": 0.221, "highest_NQR_line_MHz": 0.177}, "H3": {"Vzz_1e21_V_per_m2": 3.2, "asymmetry": 0.18, "isotope": "2H", "quadrupole_coupling_size_MHz": 0.221, "highest_NQR_line_MHz": 0.176}, "H4": {"Vzz_1e21_V_per_m2": 3.33, "asymmetry": 0.18, "isotope": "2H", "quadrupole_coupling_size_MHz": 0.23, "highest_NQR_line_MHz": 0.183}, "N1": {"Vzz_1e21_V_per_m2": -7.47, "asymmetry": 0.35, "Vzz_axis": "at 90° to the line to its nearest atom, an H", "isotope": "14N", "quadrupole_coupling_size_MHz": 3.69, "highest_NQR_line_MHz": 3.09}, "N2": {"Vzz_1e21_V_per_m2": -7.31, "asymmetry": 0.34, "Vzz_axis": "at 87° to the line to its nearest atom, an H", "isotope": "14N", "quadrupole_coupling_size_MHz": 3.61, "highest_NQR_line_MHz": 3.02}, "S1": {"Vzz_1e21_V_per_m2": 21.9, "asymmetry": 0.27, "isotope": "33S", "quadrupole_coupling_size_MHz": 36.7, "highest_NQR_line_MHz": 18.6}, "S2": {"Vzz_1e21_V_per_m2": 21.8, "asymmetry": 0.32, "isotope": "33S", "quadrupole_coupling_size_MHz": 36.6, "highest_NQR_line_MHz": 18.6}}}, "ground_state": {"method": "r²SCAN+rVV10", "program": "dft", "energy_above_hull_meV_per_atom": 19, "magnetic_order": "none"}, "notes_on_the_results": {"notes": ["By Löwdin's projections, N1's p orbital along the axis of Vzz holds 1.65 electrons, and the two across it 1.28 each on average; N2's p orbital along the axis of Vzz holds 1.65 electrons, and the two across it 1.28 each on average. These counts move charge from anions to cations, so they compare only between sites with like neighbours, and to about 0.03 electron. In our tests such counts followed large changes of a gradient, but not always those of about 10%."]}, "run_times": {"this_property": ["r²SCAN+rVV10 single point with electric field gradients (32 atoms, 120 k-points): 12 s on 16 vCPUs (Intel Xeon).", "r²SCAN+rVV10 single point (32 atoms, 120 k-points): 13 s on 16 vCPUs (Intel Xeon).", "Together these used 6.7 vCPU-minutes."]}}